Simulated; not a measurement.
{"formula": "BiMnSn2Se5", "space_group": "Cmc2_1", "property": "orbital make-up of the electronic states", "method": {"name": "r²SCAN+rVV10, with Löwdin's projections of the states", "program": "our DFT code", "known_error": "In our tests on 61 crystals, our DFT code and VASP agreed within 0.05 eV on a centre and 1 point on a share nine times in ten, but another choice of orbitals often changes a share by 10 to 60% of itself, and typically moves a centre by 0.1 eV, or by 0.3 for an early metal's d and 0.7 for a metal's p."}, "notes": ["Our DFT code projects the states on free atoms' orbitals, made orthogonal by Löwdin's method, and our own script averages over energy, so counts and shares are approximate.", "A shell's centre is the mean energy of the middle 80% of its filled states, over all its element's atoms, and its marks are the means around their 10% and 90% points. Its count includes its share of the bonds, so a formally empty shell has one too.", "Energies are from the Fermi level, and states are counted down to −12 eV, or −17 for Bi 6s, Bi 6p, Sn 5s, Sn 5p and Se 4p. A shell may have gaps between its marks, so its centre is a mean and needn't be a level. Weight in a distant band can pull a mark far out, and the centre too.", "Densities of states are of both spins, and are converged to about 5%, except beside narrow peaks and in dips. Those at the Fermi level are averaged over about 0.1 eV, so beside a steep edge they take in its tail.", "The rest of the states lies in shells that aren't named, such as most elements' outer s, or in no orbital, as between the atoms. Most metals' empty p shells aren't projected on, so their neighbours' counts and shares take in part of that weight.", "These states are calculated without spin–orbit coupling, which would split Bi 6p, Se 4p and Sn 5p.", "The remaining notes are on the crystal's structure and ground state.", "Without a U, r²SCAN+rVV10 can turn an insulating sulfide or selenide with moments into a metal, as r²SCAN did GaV₄S₈ in our tests, though most such metals had no gap in HSE06 either.", "r²SCAN+rVV10 can give a metal moments that are too large, or that the real one lacks, and can choose the wrong order."], "structure": {"cell": {"a": 4.079, "b": 18.445, "c": 12.831}, "sites": [["Bi", "4a", 0, 0.2032, 0], ["Mn", "4a", 0, 0.431, 0.3331], ["Sn", "4a", 0, 0.09, 0.3092], ["Sn", "4a", 0, 0.1434, 0.6547], ["Se", "4a", 0, 0.0321, 0.9369], ["Se", "4a", 0, 0.2895, 0.659], ["Se", "4a", 0, 0.2987, 0.3356], ["Se", "4a", 0, 0.354, 0.0029], ["Se", "4a", 0, 0.4764, 0.6967]], "relaxed_in": "r²SCAN+rVV10", "starting_structure": "a calculated one from the Alexandria database"}, "values": {"filled_shells": {"Bi 6s": {"electrons_per_atom": 1.9, "centre_eV": -10.42, "lower_mark_eV": -13.9, "upper_mark_eV": -4.0}, "Bi 6p": {"electrons_per_atom": 2.3, "centre_eV": null, "lower_mark_eV": null, "upper_mark_eV": -1.7}, "Mn 3d": {"electrons_per_atom": 5.3, "centre_eV": -3.03, "lower_mark_eV": -4.1, "upper_mark_eV": -1.1}, "Sn 5s": {"electrons_per_atom": 1.8, "centre_eV": -5.73, "lower_mark_eV": -8.9, "upper_mark_eV": -0.8}, "Sn 5p": {"electrons_per_atom": 1.9, "centre_eV": null, "lower_mark_eV": null, "upper_mark_eV": -0.9}, "Se 4p": {"electrons_per_atom": 4.5, "centre_eV": -2.53, "lower_mark_eV": -5.2, "upper_mark_eV": -0.7}}, "states_at_the_fermi_level_per_eV_per_atom": 0.33, "mean_states_per_eV_per_atom_in_ranges_from_the_fermi_level": {"−1.5 to 0 eV": 0.65, "−0.3 to 0 eV": 0.46, "0 to 0.3 eV": 0.2, "0 to 1.5 eV": 0.099}, "shares_at_the_fermi_level_percent": {"Se 4p": 68, "Mn 3d": 13, "Sn 5s": 8, "Sn 5p": 5, "Bi 6s": 2, "Bi 6p": 1, "the rest": 3}, "states_at_the_fermi_level_per_eV_per_atom_of_its_element": {"Bi 6s": 0.053, "Bi 6p": 0.043, "Mn 3d": 0.37, "Sn 5s": 0.12, "Sn 5p": 0.078, "Se 4p": 0.4}}, "ground_state": {"method": "r²SCAN+rVV10", "program": "our DFT code", "energy_above_hull_meV_per_atom": 101, "magnetic_order": "ferromagnetic"}, "notes_on_the_results": {"notes": ["Part of Bi 6p lies far down, among the s bands, which pull its lower mark down to −11.1 eV, and can pull its centre too, which comes out at −4.03 eV, so neither is given as a value.", "Part of Sn 5p lies far down, among the s bands, which pull its lower mark down to −12.2 eV, and can pull its centre too, which comes out at −3.76 eV, so neither is given as a value.", "Within 1.5 eV of the Fermi level the density of states, per eV and atom and averaged over about 0.1 eV, is highest (0.89) at −1.45 eV. Unaveraged, it is under 0.002, as in a gap or a very light band, from about +0.88 to +1.18 eV."]}, "run_times": {"this_property": ["Our DFT code, r²SCAN+rVV10 single point with density of states (18 atoms, 243 k-points, 1,445-point k-mesh for the density of states, spin-polarised): 20 min on 16 vCPUs (AMD EPYC)."]}}